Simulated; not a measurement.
{"what": "The passage of one Ca atom through monolayer 1H-TaS₂ with O in place of one S of the upper face.", "series": ["Metals through monolayer 1H-TaS₂ with O in place of one S of the upper face (the metal changes)", "Ca through openings in monolayer 1H-TaS₂ (the opening changes)", "Ca through sheets with O in place of one chalcogen of the upper face (the sheet changes)"], "method": "Plane-wave PAW DFT in our DFT code, with a smooth cutoff about 540 eV, Gaussian smearing of 0.1 eV, a dipole correction and a search for lower electronic states at each minimum and top. Structures, and every value that names no other method, are from rev-vdW-DF2 on a shifted 2×2 k-mesh, at its own lattice constant. The values of r²SCAN+rVV10, RPBE are single points at those structures, and not their own minima or saddles. RPBE has no dispersion. In our tests r²SCAN+rVV10 made cells of this sheet magnetic with no guest, which is probably false and makes that method's values noisy. Each value under energies includes the change that rev-vdW-DF2 gave on a shifted 4×4 k-mesh. The periodic cell is neutral, with one guest, and the sheet free-standing, with no substrate, metal film or field. Energies are static, with no zero-point or thermal terms, and with collinear spin and no spin–orbit coupling.", "search": "The learned potential PET-MAD-S 1.6 proposed the structures: it dropped the atom on up to ten spots of each face (or of one, where they're alike) and put it at 16 random places in the sheet, all within 2.5 Å of the defect's middle, and relaxed 12 ways through, of which 1 had its minima relaxed in DFT. The minima and tops given here were then relaxed in rev-vdW-DF2, with every atom free and the cell fixed, the tops by a climbing elastic band. The atom was also dropped into the widest channel in rev-vdW-DF2 itself. The path is the lowest over all those hops, which may be joined through copies by symmetry. Hops that looked far lower than the highest weren't climbed. No path was tried on which the atom stays behind in place of one of the sheet's, so a lower route may exist.", "lab_check": "The barriers are unchecked, as we found no measured one for a metal's passage through a known opening. Against related measurements, mostly on supported sheets or bulk crystals, r²SCAN+rVV10 missed two of our marks. Taking a top under the free atom's energy plus 0.3 eV as passable, it gave 4 of 5 reported outcomes (3 of them inferred with DFT's help), but not the only one that was blocked, Au at bilayer silica. For K on graphene it gave a binding 46% (0.46 eV) stronger, and a height just over 7% lower, than those on graphite, against marks of 25% and 7%. It met our marks on 6 bond lengths in graphene's holes (1.2% off on average; 4 are EXAFS fits of N-doped carbon powders) and on adatoms' sites and magnetism (5 of 6 right, but not Co's site).", "known_errors": "The search can miss a lower path or minimum. A second one, with other random starts and twice the effort, moved 5 of 58 random cases' barriers by over 0.1 eV: one down by 0.4 eV (53%), and four up by 8 to 14%. Another learned potential led DFT to a barrier over 0.1 eV lower in 2 of 27 (by 4 to 5%), and to such a deeper minimum in 1 of 28 (by 7% of its binding). Cells about twice as large moved 10 barriers by 0.05 eV on average (1.5% of their mean, but 45% of the smallest), and their binding energies by up to 7%, though the cases that depend most on the k-mesh weren't among them. In 4 cases VASP, on the same structures, differed by up to 0.02 eV in the barrier (at most 8%) and up to 0.13 eV in the binding energy (29% of that one).", "definitions": "A minimum counts if the guest has pulled none of the sheet's atoms from its place and lies within 3.3 Å of the defect's axis, or else only where no other was found. A landing is the lowest such one that an atom dropped from that side relaxed into, which can lie within the sheet, or at which the proposed paths stopped at over 2.1 Å from the middle on that side, if the way from there has the same top. A barrier is the path's top over that landing, so it leaves out the energy to get away again afterwards. The binding energy is the free atom's and the empty sheet's, less that of the deepest minimum that counts, which needn't lie on the path. A height is over the sheet's middle plane, as that lies about the atom. The solid metal is fcc Ca.", "empty_sheet": {"cell": "Ta16O1S31", "unstrained_lattice_constant_A": 3.325, "faces_are_alike": false, "widest_straight_channel_radius_to_the_nuclei_A": 1.86, "cell_moment_muB": {"rev-vdW-DF2": 0.0, "r²SCAN+rVV10": 0.16, "RPBE": 0.0}, "work_function_of_the_upper_face_eV": 6.12, "about": "This is the lowest form that was found from starts near the plain cut. One whose atoms have hopped to other sites could be lower.", "largest_move_as_the_opening_relaxed_A": 0.2}, "free_atom_moment_muB": {"rev-vdW-DF2": 0.0, "r²SCAN+rVV10": 0.0, "RPBE": 0.0}, "energies": {"barrier_from_above_eV": {"rev-vdW-DF2": 5.37, "r²SCAN+rVV10": 5.66, "RPBE": 5.18}, "barrier_from_below_eV": {"rev-vdW-DF2": 4.9, "r²SCAN+rVV10": 5.15, "RPBE": 4.77}, "binding_energy_eV": {"rev-vdW-DF2": 5.3, "r²SCAN+rVV10": 5.69, "RPBE": 4.66}, "top_over_the_free_atom_eV": {"rev-vdW-DF2": 0.07, "r²SCAN+rVV10": -0.02, "RPBE": 0.52}, "deepest_minimum_over_the_solid_metal_eV": {"rev-vdW-DF2": -3.44}, "top_over_the_solid_metal_eV": {"rev-vdW-DF2": 1.93}, "deepest_minimum_over_an_adatom_on_the_perfect_sheet_eV": {"rev-vdW-DF2": -0.5, "r²SCAN+rVV10": -0.7, "RPBE": -0.48}, "top_over_an_adatom_on_the_perfect_sheet_eV": {"rev-vdW-DF2": 4.87, "r²SCAN+rVV10": 4.97, "RPBE": 4.7}}, "agreement": {"barrier_from_above": "The 3 functionals span 0.48 eV (9% of rev-vdW-DF2's value), and agree on the sign.", "binding_energy": "The 3 functionals span 1.03 eV (19% of rev-vdW-DF2's value), and agree on the sign.", "top_over_the_free_atom": "The 3 functionals span 0.54 eV, and differ in sign."}, "rates": {"about": "log₁₀ of the passages a second of an atom at the upper landing, by Arrhenius's law with an assumed, and not calculated, attempt frequency of 10¹³ per second. It leaves out getting away on the far side, and the atom's leaving by easier ways.", "at_100_C": {"rev-vdW-DF2": -59.5, "r²SCAN+rVV10": -63.4, "RPBE": -57.0, "spread_in_decades": 6.5}, "at_400_C": {"rev-vdW-DF2": -27.2, "r²SCAN+rVV10": -29.4, "RPBE": -25.8, "spread_in_decades": 3.6}}, "landing_from_above": {"height_A": 2.88, "nearest_neighbours_A": {"O": [2.12], "S": [2.66, 2.68], "Ta": [3.36, 3.38]}, "guest_hirshfeld_moment_muB": 0.0, "guest_bader_charge_e": 1.51, "largest_move_of_a_sheet_atom_A": 0.15, "cell_moment_muB": {"rev-vdW-DF2": 0.0, "r²SCAN+rVV10": 0.37, "RPBE": 0.0}, "work_function_of_the_upper_face_eV": 4.82}, "landing_from_below": {"height_A": -3.19, "nearest_neighbours_A": {"S": [2.56, 2.57, 2.58]}, "guest_hirshfeld_moment_muB": 0.0, "guest_bader_charge_e": 1.46, "largest_move_of_a_sheet_atom_A": 0.1, "cell_moment_muB": {"rev-vdW-DF2": 0.0, "r²SCAN+rVV10": 0.08, "RPBE": 0.0}, "work_function_of_the_upper_face_eV": 6.05}, "top_of_the_path": {"height_A": 0.02, "nearest_neighbours_A": {"O": [2.19], "S": [2.59, 2.65, 2.66, 2.76, 2.85], "Ta": [3.07, 3.08, 3.17, 3.42, 3.66]}, "guest_hirshfeld_moment_muB": 0.0, "guest_bader_charge_e": 1.36, "sheet_bonds_opened": ["S–Ta from 2.51 to 4.57 Å", "O–Ta from 2.07 to 4.79 Å", "S–Ta from 2.47 to 4.39 Å", "S–Ta from 2.49 to 4.42 Å", "S–Ta from 2.46 to 3.72 Å"], "sheet_bonds_made": ["S–Ta from 4.23 to 2.63 Å", "S–Ta from 4.21 to 2.44 Å"], "largest_move_of_a_sheet_atom_A": 2.58, "cell_moment_muB": {"rev-vdW-DF2": 0.0, "r²SCAN+rVV10": 0.0, "RPBE": 0.0}, "work_function_of_the_upper_face_eV": 5.55, "energy_of_bending_the_sheet_alone_eV": 5.42}, "path": {"about": "From above to below, in rev-vdW-DF2, without the finer mesh. Energies count from the landing from above, and the images' include the smearing's entropy.", "steps": [{"minimum_eV": 0.0, "height_A": 2.88, "nearest_neighbours_A": {"O": [2.12], "S": [2.66, 2.68], "Ta": [3.36, 3.38]}}, {"hop": "climbed", "top_eV": 5.41, "images_height_A": [2.88, 2.87, 2.83, 2.51, 1.03, 0.02, -0.8, -0.9, -0.86], "images_eV": [0.0, 0.78, 2.89, 4.01, 4.65, 5.43, 5.22, 4.43, 3.9], "images_cell_moment_muB": [0, 0, 0, 0, 0, 0, 0, 0, 0]}, {"minimum_eV": 3.88, "height_A": -0.86, "nearest_neighbours_A": {"O": [2.28], "S": [2.62, 2.84, 2.86, 2.87], "Ta": [3.44, 3.5, 3.64]}}, {"hop": "climbed", "top_eV": 4.69, "images_height_A": [-0.86, -0.63, -1.03, -1.84, -2.15, -2.27, -3.1, -3.35, -3.33], "images_eV": [3.9, 3.3, 3.47, 3.97, 4.2, 4.68, 3.98, 2.61, 0.6], "images_cell_moment_muB": [0, 0, 0, 0, 0, 0, 0, 0, 0], "its_dips_relaxed": [{"minimum_eV": 3.08, "height_A": -0.11, "nearest_neighbours_A": {"O": [2.2], "S": [2.64, 2.64, 2.73, 2.74], "Ta": [3.35, 3.46, 3.46, 3.46, 3.47, 3.55, 3.55]}}]}, {"minimum_eV": 0.6, "height_A": -3.33, "nearest_neighbours_A": {"S": [2.61, 2.62, 2.63], "Ta": [3.37]}}, {"hop": "not climbed, as it looked far lower than the highest"}, {"minimum_eV": 0.49, "height_A": -3.19, "nearest_neighbours_A": {"S": [2.56, 2.57, 2.58]}}, {"hop": "not climbed, as it looked far lower than the highest"}, {"minimum_eV": 0.48, "height_A": -3.19, "nearest_neighbours_A": {"S": [2.56, 2.57, 2.58]}}], "crosses_this_far_from_the_axis_A": 1.6}, "structures": {"about": "Cartesian positions in Å, from rev-vdW-DF2, of the guest and of 24 of the sheet's atoms about its way.", "cell": [[13.302, 0.0, 0.0], [-6.651, 11.52, 0.0], [0.0, 0.0, 17.0]], "empty": ["Ta -1.56 0.92 -0.04", "O 0.02 -0.03 0.97", "S 0.00 0.00 -1.77", "Ta -3.33 3.86 0.03", "S -1.64 2.83 1.54", "S -1.69 2.88 -1.56", "Ta -0.03 -1.82 -0.04", "S 1.62 -2.82 1.55", "S 1.64 -2.88 -1.55", "Ta 1.55 0.95 -0.03", "S 3.25 0.01 1.54", "S 3.32 0.02 -1.54", "Ta 0.03 3.80 -0.02", "S 1.65 2.83 1.56", "S 1.69 2.87 -1.58", "Ta 3.33 -1.94 -0.01", "Ta 5.00 0.95 0.03", "Ta 3.31 3.86 0.02", "S 4.96 2.87 1.59", "S -3.26 0.00 1.53", "S -3.33 0.02 -1.54", "Ta -3.29 -1.94 -0.02", "S -1.62 -2.84 1.56", "S -1.64 -2.90 -1.58"], "landing_from_above": ["Ca 0.03 1.12 2.80", "Ta -1.63 0.91 -0.14", "O -0.01 0.02 0.99", "S -0.01 0.00 -1.77", "Ta -3.30 3.84 0.02", "S -1.63 2.81 1.57", "S -1.68 2.89 -1.58", "Ta 0.02 -1.83 -0.08", "S 1.62 -2.82 1.54", "S 1.65 -2.91 -1.57", "Ta 1.63 0.89 -0.14", "S 3.21 0.00 1.57", "S 3.36 0.01 -1.61", "Ta -0.03 3.87 -0.02", "S 1.64 2.82 1.53", "S 1.68 2.90 -1.55", "Ta 3.29 -1.89 -0.03", "Ta 4.96 0.95 0.04", "Ta 3.36 3.86 0.02", "S 4.98 2.87 1.61", "S -3.20 0.00 1.57", "S -3.35 0.01 -1.61", "Ta -3.33 -1.89 -0.02", "S -1.62 -2.82 1.53", "S -1.66 -2.90 -1.55"], "landing_from_below": ["Ca 1.81 -1.03 -3.24", "Ta -1.58 0.93 -0.03", "O 0.00 -0.01 0.92", "S -0.07 0.04 -1.83", "Ta -3.34 3.85 0.04", "S -1.64 2.82 1.55", "S -1.71 2.88 -1.56", "Ta -0.02 -1.82 -0.06", "S 1.61 -2.82 1.51", "S 1.64 -2.97 -1.57", "Ta 1.56 0.94 -0.06", "S 3.25 0.02 1.50", "S 3.39 0.06 -1.55", "Ta 0.01 3.80 -0.02", "S 1.64 2.81 1.54", "S 1.69 2.88 -1.59", "Ta 3.34 -1.94 -0.01", "Ta 5.06 0.97 0.06", "Ta 3.32 3.85 0.03", "S 4.96 2.89 1.61", "S -3.26 0.01 1.54", "S -3.35 0.03 -1.54", "Ta -3.30 -1.93 -0.02", "S -1.61 -2.82 1.54", "S -1.65 -2.90 -1.59"], "top_of_the_path": ["Ca 0.82 1.33 -0.22", "Ta -2.09 1.01 0.69", "O -0.60 -0.18 0.50", "S 1.30 -0.54 -1.95", "Ta -3.40 3.88 0.33", "S -1.82 2.96 2.14", "S -1.52 2.76 -0.99", "Ta -0.06 -1.98 -0.36", "S 1.63 -2.69 1.12", "S 1.47 -3.35 -1.96", "Ta 3.46 0.97 -1.77", "S 3.20 0.11 0.46", "S 4.09 -0.67 -3.18", "Ta -0.23 4.18 0.65", "S 1.62 3.08 1.61", "S 2.04 2.88 -1.99", "Ta 3.19 -2.02 -0.88", "Ta 5.30 1.21 0.63", "Ta 3.31 3.99 0.01", "S 4.83 3.11 1.89", "S -3.58 -0.15 2.04", "S -3.35 0.08 -1.19", "Ta -3.45 -1.96 0.17", "S -1.59 -2.80 1.48", "S -1.87 -2.86 -1.62"]}, "run_times": ["relaxation with rev-vdW-DF2 in our DFT code (3 atoms): 9 s on 8 vCPUs (AMD EPYC).", "starting structures, relaxed by the learned potential PET-MAD-S 1.6 (48 atoms): 43 s on 4 vCPUs (AMD EPYC).", "rev-vdW-DF2 relaxations in our DFT code, with searches for lower electronic states, 14 runs (48 to 49 atoms): 152 to 927 s each on 16 vCPUs (AMD EPYC, AMD EPYC 9755, Intel Xeon).", "a search for resting places and paths, by the learned potential PET-MAD-S 1.6 (49 atoms): 779 s on 8 vCPUs (Intel Xeon).", "rev-vdW-DF2 climbing elastic band in our DFT code, with a search for lower electronic states at its top, 2 runs (49 atoms): 744 to 2,483 s each on 16 vCPUs (AMD EPYC, Intel Xeon).", "single points in our DFT code, with searches for lower electronic states, by rev-vdW-DF2, r²SCAN+rVV10, RPBE, 5 runs (1 to 49 atoms): 98 to 1,874 s each on 16 vCPUs (AMD EPYC, AMD EPYC 9755, Intel Xeon).", "single points in our DFT code, with searches for lower electronic states, by rev-vdW-DF2 (48 atoms): 207 s on 16 vCPUs (Intel Xeon).", "rev-vdW-DF2 relaxation of the solid metal in our DFT code (1 atoms): 18 s on 8 vCPUs (Intel Xeon)."]}